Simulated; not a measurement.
{"formula": "V6RhAu", "space_group": "Pm-3", "property": "optical response and colour of a metal", "method": {"name": "r²SCAN", "program": "dft", "known_error": "In our tests on 21 metals, its reflectance near 633 nm missed the measured one by 4 percentage points in the median, but by 19 to 28 in copper, TiN and AuAl₂, and in an earlier test by 38 in VN."}, "notes": ["The spectrum is that of independent particles, without local fields or spin–orbit coupling. The free electrons' damping isn't calculated, but taken as 0.1 eV. The transitions between bands are smeared by 0.1 eV, and their lifetimes, which would smooth peaks and dips, are left out.", "A reflectance is a flat surface's at normal incidence, and the colour is that of its mirror reflection in daylight. They and ε are means over polarisations. The film is free-standing and has that mean ε, and the sunlight is AM1.5G. The sphere is far smaller than the wavelength, and a value for a range is a mean over photon energy.", "These are the figures of the magnetic order that is given, and can change much with that order. The plasma energy and colour can be far off if the moments are false. Its magnetic order, with its orbitals, has less symmetry than the structure, and so adds to any difference between polarisations. Domains, or warmth, would average that part out.", "The lowest plasmon is taken as the first energy at which ε₁ rises through zero with an ε₂ under 2, or under 5 if that zero is sharp. The strongest peak of energy loss can lie far higher. Over 8 eV ε₁ often grazes zero, so the plasmon can be many eV wide, and another zero could have counted. Its energy hasn't been tested against measurement.", "The remaining notes are on the crystal's structure and ground state.", "r²SCAN can give a metal moments that are too large, or that the real one lacks, and can choose the wrong order."], "values": {"unscreened_plasma_energy_of_free_electrons_eV": 2.53, "polarisation_of_plasmon_and_onset": "in the direction in which the crystal conducts best", "lowest_plasmon_eV": 11.51, "interband_onset_eV": null, "reflectance_percent": {"450 nm": 60, "550 nm": 67, "633 nm": 68, "650 nm": 68}, "permittivity_at_633_nm": {"ε1": -9.3, "ε2": 38}, "interband_ε2": {"0.5 eV": 121, "0.75 eV": 73, "1 eV": 60, "1.25 eV": 55, "1.5 eV": 50, "2 eV": 36, "3 eV": 17, "5 eV": 8.5}, "plasmonic_quality_−ε1/ε2_at_633_nm": 0.25, "colour_CIELAB": {"L*": 85, "a*": -2, "b*": 5, "C*": 6}, "sunlight_absorbed_by_an_opaque_piece_percent": 33, "daylight_through_a_10_nm_film_percent": 13, "width_of_hyperbolic_range_eV": null, "absorption_of_a_small_sphere_in_water_um2_per_um3": {"400 to 700 nm": 11, "700 to 1350 nm": 2.7}, "mean_interband_ε2_from_800_to_2500_nm": 66}, "structure": {"cell": {"a": 4.805}, "sites": [["V", "6f", 0.2443, 0, 0.5], ["Rh", "1a", 0, 0, 0], ["Au", "1b", 0.5, 0.5, 0.5]], "relaxed_in": "r²SCAN", "starting_structure": "a calculated one, made by putting other elements into a structure from the Materials Project or the Crystallography Open Database and relaxing it with the learned potential PET-OMat"}, "ground_state": {"method": "r²SCAN", "program": "dft", "energy_above_hull_meV_per_atom": 24, "magnetic_order": "antiferromagnetic"}, "notes_on_the_results": {"notes": ["The free electrons' plasma energy is 2.53 eV (2.7 at 41° from b, 2.6 along a and 2.2 at 41° from c). The plasmon is given for light polarised in the direction in which the crystal conducts best. That polarisation's ε₁ first rises through zero at 0.25 eV, but with an ε₂ of 219 that is too damped to count as a plasmon. The lowest zero that is sharp, or has little loss, is the plasmon at 11.51 eV.", "For light polarised in the direction in which the crystal conducts best, the ε₂ of the transitions between bands is already over 1 at 0.3 eV, the lowest energy that is looked at, so no onset is given. A clear window, in which it stays under 1 just above the plasmon, is looked for only where the plasmon lies under 5 eV.", "At 633 nm, depending on the polarisation, the reflectance runs from 66 to 69%, a contrast of 3 points.", "The absorption of a small sphere of it in water has no strong, clear peak between 0.5 and 5 eV, but rises to 59 μm² per μm³ by 5 eV. The sphere's plasmon needs ε₁ near −3.5 and a small ε₂.", "From 0.43 eV to 0.92 eV, ε₁ is negative for one polarisation and positive for another, and that is the widest of several such stretches. But to count as hyperbolic it has to be larger in size than ε₂ in both, and no such range is 0.05 eV wide. Within that stretch it comes nearest at 0.53 eV, where ε is −16 + 130i along a and 14 + 115i at 26° from c.", "The order of its spins splits polarisations that the structure makes alike, so its contrast between polarisations and any hyperbolic range may owe something to that order, and aren't given as values."]}, "run_times": {"this_property": ["r²SCAN single point with independent-particle optics (8 atoms, 768 k-points, 384-point k-mesh for the optics, 129 bands, k·p interpolation between the k-points, spin-polarised): 2.1 min on 16 vCPUs (AMD EPYC)."]}}